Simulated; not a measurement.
{"formula": "CaNi3Al2", "space_group": "P6/mmm", "property": "Bader charges", "method": {"name": "r²SCAN, with Bader's analysis of the density", "program": "our DFT code", "known_error": "In our tests on over 100 crystals, our DFT code's and VASP's mean charges of an element differed by 0.01 e in the median, and by about 0.3 e at most, in perchlorates, where our DFT code's match a calculation with all the electrons."}, "notes": ["A Bader charge is not an oxidation state: in a salt it's usually smaller, and in an alloy it also counts how the atoms share the space.", "Our own script averages the atoms' charges, and gives any maximum of the density on a bond between two like atoms of a non-metal or metalloid to those atoms.", "Electrons between the atoms, as in an electride, count as an atom's unless the density has a maximum there."], "values": {"mean_charges_e": {"Ca": 1.36, "Ni": -1.46, "Al": 1.51}, "mean_basin_volumes_Å3": {"Ca": 13.1, "Ni": 20.0, "Al": 8.2}}, "structure": {"cell": {"a": 5.243, "c": 3.751}, "sites": [["Ca", "1a", 0, 0, 0], ["Ni", "3g", 0.5, 0, 0.5], ["Al", "2c", "1/3", "2/3", 0]], "relaxed_in": "r²SCAN", "starting_structure": "a calculated one from the Alexandria database"}, "ground_state": {"method": "r²SCAN", "program": "our DFT code", "energy_above_hull_meV_per_atom": 22, "magnetic_order": "none"}, "run_times": {"this_property": ["Our DFT code, r²SCAN single point with Bader charges (6 atoms, 1,300 k-points): 23 s on 4 vCPUs (AMD EPYC)."]}}